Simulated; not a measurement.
{"formula": "Pb2Se5", "space_group": "P1", "property": "surface energy and band edges", "of": {"face": "(0 0 1)", "terminations": ["Se, with PbSe at 0.63 Å beneath it as cut", "Se, with Se at 0.28 Å and Pb at 0.45 Å beneath it as cut"]}, "method": {"name": "r²SCAN+rVV10 on a slab", "program": "dft"}, "notes": ["The slab's two sides differ, so its energy and stress are their means, and any pair of numbers is in the order of the terminations.", "The slab is bare and stoichiometric. A learned potential (PET-OMat) chose its cut.", "The values leave out spin–orbit coupling.", "The remaining notes are on the crystal's structure and ground state.", "The ground state's two gaps alone don't show whether spin–orbit coupling has inverted the bands.", "Without spin–orbit coupling, the gap in r²SCAN+rVV10 of a compound of Pb, Bi or Po can be far wider than the real one, as it is in PbTe and Bi₂Te₃."], "caution": "Some of these results are doubtful; see the notes after them.", "structure": {"cell": {"a": 5.412, "b": 6.06, "c": 6.213, "alpha": 95.35, "beta": 94.67, "gamma": 106.42}, "sites": [["Pb", "1a", 0, 0, 0], ["Pb", "1a", 0.2205, 0.483, 0.4666], ["Se", "1a", -0.0156, -0.0627, 0.4948], ["Se", "1a", 0.1411, 0.5626, 0.99], ["Se", "1a", 0.5566, 0.5569, 0.8929], ["Se", "1a", 0.5732, 0.246, 0.2475], ["Se", "1a", 0.5778, 1.0054, 0.5402]], "relaxed_in": "r²SCAN+rVV10", "starting_structure": "a calculated one from the Alexandria database", "slab": {"atoms": 28, "thickness_A": 24.6, "surface_cell": {"a": 5.41, "b": 6.06, "gamma": 106.4}}}, "values": {"mean_surface_energy_J_per_m2": null, "ionisation_energy_eV": null, "electron_affinity_eV": null}, "ground_state": {"method": "r²SCAN+rVV10", "program": "dft", "energy_above_hull_meV_per_atom": 88, "magnetic_order": "none"}, "notes_on_the_results": {"notes": ["As cut, the slab seems to have an electric field inside, from a polar cut or from charge that passes between its sides, and it wasn't relaxed. Another termination of this face needn't have one. Such a field tilts a slab's levels, and makes its energy depend on its thickness. So its figures are unreliable, and none is given as a value.", "The cut breaks 9.5 Pb–Se (3.01 to 3.32 Å) bonds per nm², besides 3.2 Pb–Se (3.52 Å) contacts, for the two new faces together.", "The remaining notes are on the crystal's structure and ground state.", "The crystal's relaxation moved far from the starting structure."], "on_the_method": {"known_error": "None applies, since it gives no value."}}, "run_times": {"this_property": ["The learned potential PET-OMat, first guess at the structure, which DFT may not use (7 atoms): 11 s on 4 vCPUs (AMD EPYC).", "The learned potential PET-OMat, screening and relaxations of candidate slabs, 5 runs (at most 128 atoms): from 52 s (1 face) to 2.4 min (12 faces) on 16 vCPUs, summing to 6.3 min.", "r²SCAN+rVV10 single point, 30 runs: from 5 s (7 atoms, 180 k-points) to 5.5 min (84 atoms, 10 k-points, cell with vacuum) on 16 vCPUs, summing to 36 min.", "r²SCAN+rVV10 single point, 5 runs: from 11 s (7 atoms, 180 k-points) to 25 s (7 atoms, 990 k-points) on 16 vCPUs, summing to 86 s.", "r²SCAN+rVV10 single point (7 atoms, 1,080 k-points): 85 s on 4 vCPUs (AMD EPYC 9R45).", "r²SCAN+rVV10 relaxation in a fixed cell (28 atoms, 12 k-points, cell with vacuum, 9 steps): 81 s on 16 vCPUs (Intel Xeon).", "r²SCAN+rVV10 relaxation in a fixed cell, 5 runs (cell with vacuum): from 61 s (21 atoms, 16 k-points, 9 steps) to 5.4 min (84 atoms, 8 k-points, 12 steps) on 16 vCPUs, summing to 13 min.", "HSE06 single point with band energies (7 atoms, 80 k-points, bands at 8 k-points): 53 s on 16 vCPUs (Intel Xeon).", "HSE06 single point with band energies, 2 runs (7 atoms, 80 k-points): 31 s (bands at 14 k-points) and 38 s (bands at 15 k-points) on 16 vCPUs (AMD EPYC).", "r²SCAN+rVV10 single point with band energies, 2 runs (7 atoms, bands at 1 k-point): 18 s (80 k-points) and 23 s (112 k-points) on 4 vCPUs (Intel Xeon).", "r²SCAN+rVV10 single point with band energies (84 atoms, 10 k-points, bands at 11 k-points, cell with vacuum): 7.1 min on 16 vCPUs (Intel Xeon).", "HSE06 single point (21 atoms, 16 k-points, cell with vacuum): 3.2 min on 16 vCPUs (Intel Xeon).", "Together these used 19 vCPU-hours.", "These runs were for 10 cuts of its faces together."]}}